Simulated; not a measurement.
{"formula": "CaSb2O6", "space_group": "P-31m", "property": "large polarons", "method": {"name": "r²SCAN, by Fröhlich's model and Feynman's solution of it, from the band masses, the Born charges and the vibrations at Γ", "program": "dft", "known_error": "In our tests on six simple semiconductors and halides, the electrons' coupling lay within 20% of the value that follows from measurements in five (listed by Devreese, arXiv:cond-mat/0004497) and was half of it in CuCl (whose measured phonon we took from memory), and holes, edges of d or f bands and compounds of Pb, Bi or Po weren't tested."}, "notes": ["Spin–orbit coupling is left out. Where the edge is made of the p, d or f levels of Sb, it can change a mass severalfold, and the other values change with the mass.", "Masses are in electron masses, at the polar phonons' energy from each band edge, and α is the Fröhlich coupling. The model leaves out short-range forces, which can trap a carrier whatever its α.", "Here k is in the reciprocal vectors of the cell that is given.", "The remaining notes are on the crystal's structure and ground state.", "The gap in r²SCAN is typically 20 to 30% too narrow, by our tests."], "values": {"electron_frohlich_coupling": 1.77, "electron_polaron_binding_meV": 120, "electron_polaron_mass_m_e": 0.58, "hole_frohlich_coupling": 5.52, "hole_polaron_binding_meV": null, "hole_polaron_mass_m_e": null, "mean_longitudinal_polar_phonon_meV": 66}, "structure": {"cell": {"a": 5.257, "c": 5.031}, "sites": [["Ca", "1a", 0, 0, 0], ["Sb", "2d", "1/3", "2/3", 0.5], ["O", "6k", 0.3682, 0, 0.2832]], "relaxed_in": "r²SCAN", "starting_structure": "a measured one from the Crystallography Open Database"}, "ground_state": {"method": "r²SCAN", "program": "dft", "energy_above_hull_meV_per_atom": 0, "magnetic_order": "none"}, "notes_on_the_results": {"notes": ["ε∞ is 3.36 and ε₀ is 8.92, and 1/ε∞ − 1/ε₀, as a mean over directions, is 0.186. The longitudinal polar modes that screen most lie between 29 and 88 meV. One mean stands for them only roughly.", "Electrons, at Γ: the conductivity mass is 0.42, and α uses ⟨√m⟩² = 0.42. Summed over the polar modes, α is 1.77, and with a mean phonon of 66 meV the length √(ħ/2mω) is 11.7 Å. The polaron is bound by 120 meV, and its mass is 0.58.", "Holes, at a point near k = (0.34, 0.32, 0.25): the conductivity mass is 3.7, and α uses ⟨√m⟩² = 4.2. Summed over the polar modes, α is 5.52, and with a mean phonon of 67 meV the length √(ħ/2mω) is 3.7 Å. The polaron is bound by 409 meV, and its mass is 39. With the band's anisotropy, the coupling is taken to add to the polaron's mass as α = 6.60 would in a round band. By direction and band, the masses run from about 1.9 to 7.0 or more, so one mass stands for them only roughly. The polaron's binding and mass count as no value, since so strongly coupled a carrier may well trap itself and hop, which a large polaron's model doesn't describe. Another valley, 0.12 eV further from the gap, is left out."]}, "run_times": {"this_property": ["r²SCAN DFPT Γ-point phonons, permittivity and Born charges with their ground state (9 atoms, 96 k-points, 96-point k-mesh for the field's response in a reduced basis): 2.0 min on 16 vCPUs (AMD EPYC).", "r²SCAN single point with band energies, 5 runs (9 atoms, 96 k-points): from 3 s (bands at 12 k-points) to 11 s (bands at 197 k-points) on 4 vCPUs (AMD EPYC), summing to 25 s.", "Together these used 34 vCPU-minutes."]}}